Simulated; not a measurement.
{"property": "migration barrier of a dopant or an impurity", "host": "Cu", "host_structure": "fcc", "guest": "Ni", "defect": "Ni on a site of Cu, paired with a vacancy of Cu", "definition": "The highest point of the lowest path that was found on which the guest can travel without end in at least one direction, counted from the defect's lowest form (a form is a relaxed local minimum). As for diffusion in equilibrium, the path needn't pass through that form, though a guest that starts there has to get out of it first. Only paths on which the vacancy stays within 3.6 Å of the guest's site count, so the path has any way that the vacancy needs round the guest as well as their exchange. It leaves out the energy to form the vacancy.", "method": "Plane-wave PAW DFT in our DFT code, on the host's r²SCAN lattice, with the supercell fixed and all atoms free. Forms were relaxed from many starts and joined by climbing-image elastic bands, in r²SCAN at 420 eV, in 108 sites with 2×2×2 k-points. In all it took 7 relaxations and 7 bands in r²SCAN. r²SCAN's barrier is from single points on the deciding structures, at 520 eV with 4×4×4 k-points. It has no spin polarisation. There is no zero-point, thermal, spin–orbit or added dispersion term.", "known_errors": "r²SCAN missed 10 measured activation energies of solutes in Cu and Al by 0.23 eV on average (at worst 0.56 too low). No other host was checked. The search can miss a lower form or path. A second one, with other random starts and twice the effort, moved 3 of 97 barriers by over 0.1 eV. VASP, on the same structures, came within 0.02 eV of 18 r²SCAN barriers of closed-shell defects in hosts with a gap, on average, and 0.11 at worst.", "migration_barrier_eV": {"r2SCAN": 1.14}, "r2SCAN_barrier_is_for_travel": "in all three dimensions", "highest_hop_in_which_the_guest_moves": {"top_over_the_lowest_form_eV": {"r2SCAN": 1.14}, "top_over_its_own_lower_end_in_r2SCAN_as_relaxed_eV": 1.02}, "diffusion_by_thermal_vacancies": {"about": "The activation energy is the formation energy, less the binding (positive if they attract), plus the migration barrier, all in r²SCAN.", "r2SCAN_vacancy_formation_eV": 1.18, "r2SCAN_binding_of_the_lowest_pair_eV": 0.01, "r2SCAN_activation_energy_eV": 2.31}, "directions": {"about": "These are r²SCAN's as relaxed, and those by extent count from form A. Directions and planes are in the conventional cell, and stand for their equivalents, which together may span more dimensions than one path does. All but the lowest had a lighter search, and so are upper bounds.", "r2SCAN_barriers_by_extent_of_travel_eV": {"in all three dimensions": 1.09}}, "path": {"about": "Structures and energies here are r²SCAN's as relaxed, before the final single points, and energies count from form A. A letter stands for all of a form's copies by symmetry, and a hop may be taken either way. Up to five of the lowest forms are listed, with those on the path. Other atoms than those named may lie well off their sites.", "forms": {"A": {"r2SCAN_energy_eV": 0.0, "is": "Ni on a site of Cu, with a site of Cu empty 3.6 Å from its own. Nearest to the guest are 12 Cu at 2.51 to 2.52 Å."}, "B": {"r2SCAN_energy_eV": 0.08, "is": "Ni on a site of Cu, with a site of Cu empty 2.5 Å from its own. Nearest to the guest are 11 Cu at 2.49 to 2.52 Å."}}, "hops": [{"hop": 1, "between": ["B", "A"], "largest_moves": "Cu by 2.5 Å", "r2SCAN_energies_along_it_eV": [0.08, 0.26, 0.65, 0.88, 0.64, 0.2, 0.0]}, {"hop": 2, "between": ["B", "B"], "largest_moves": "Ni by 2.5 Å", "r2SCAN_energies_along_it_eV": [0.08, 0.28, 0.77, 1.09, 0.84, 0.3, 0.08], "is_the_highest": true}], "a_sequence_of_hops_that_repeats": [1, 2, 1], "at_the_highest_saddle": "Nearest to the guest are 4 Cu at 2.33 Å and 4 Cu at 2.71 to 2.72 Å."}, "r2SCAN_as_relaxed_by_sites_in_the_supercell_eV": {"108": 1.09}, "structures": {"about": "The cells are the host's r²SCAN ones. The atoms are those within 4.5 Å of the guest, in Å from it, as r²SCAN relaxed them. The saddle needn't lie beside the lowest form.", "space_group": "Fm-3m (225)", "conventional_cell_ang": [[3.577, 0.0, 0.0], [0.0, 3.577, 0.0], [0.0, 0.0, 3.577]], "supercell_ang": [[0.0, 0.0, 10.73], [10.73, 0.0, 0.0], [0.0, 10.73, 0.0]], "lowest_form": ["Ni 0.00 0.00 0.00", "Cu 0.00 -1.77 -1.77", "Cu -1.79 -1.76 0.00", "Cu 0.00 1.78 -1.77", "Cu 0.00 -1.77 1.78", "Cu 0.00 1.78 1.78", "Cu -1.79 1.76 0.00", "Cu -1.79 0.00 -1.76", "Cu -1.79 0.00 1.76", "Cu 1.79 0.00 -1.78", "Cu 1.79 -1.78 0.00", "Cu 1.79 0.00 1.78", "Cu 1.79 1.78 0.00", "Cu 0.01 -3.58 0.00", "Cu 0.01 0.00 -3.58", "Cu 0.01 0.00 3.58", "Cu 0.01 3.58 0.00", "Cu 3.59 0.00 0.00", "Cu -3.57 -1.77 -1.77", "Cu -3.57 -1.77 1.77", "Cu -3.57 1.77 -1.77", "Cu -3.57 1.77 1.77", "Cu -1.79 -3.57 -1.78", "Cu -1.79 -3.57 1.78", "Cu -1.79 -1.78 -3.57", "Cu -1.79 -1.78 3.57", "Cu -1.79 1.78 -3.57", "Cu -1.79 1.78 3.57", "Cu -1.79 3.57 -1.78", "Cu -1.79 3.57 1.78", "Cu 1.79 -3.57 -1.79", "Cu 1.80 -1.79 -3.57", "Cu 1.79 -3.57 1.79", "Cu 1.80 -1.79 3.57", "Cu 1.80 1.79 -3.57", "Cu 1.80 1.79 3.57", "Cu 1.79 3.57 -1.79", "Cu 1.80 3.57 1.79", "Cu 3.59 -1.78 -1.78", "Cu 3.59 -1.78 1.78", "Cu 3.59 1.78 -1.78", "Cu 3.59 1.78 1.78"], "highest_saddle": ["Ni 0.00 0.00 0.00", "Cu -0.92 0.92 -1.93", "Cu -0.92 0.92 1.93", "Cu 0.92 -0.92 1.93", "Cu 0.92 -0.92 -1.93", "Cu -0.84 2.58 0.00", "Cu -2.58 0.84 0.00", "Cu 2.58 -0.84 0.00", "Cu 0.84 -2.58 0.00", "Cu 0.89 2.64 1.78", "Cu -2.64 -0.89 1.78", "Cu 0.89 2.64 -1.78", "Cu -2.64 -0.89 -1.78", "Cu 2.64 0.88 1.78", "Cu -0.88 -2.64 1.78", "Cu 2.64 0.88 -1.78", "Cu -0.88 -2.64 -1.78", "Cu -2.64 -2.65 0.00", "Cu 2.65 2.64 0.00", "Cu 0.91 0.90 3.62", "Cu -0.90 -0.91 3.62", "Cu 0.91 0.90 -3.62", "Cu -0.90 -0.91 -3.62", "Cu -2.67 2.67 1.78", "Cu -2.67 2.67 -1.78", "Cu 2.68 -2.68 1.78", "Cu 2.68 -2.68 -1.78"]}, "warnings_in_any_run_including_those_set_aside": {"cutoff_below_recommended": "The cutoff of 420 eV is below the recommended 500 eV."}, "run_times": ["a stretch of the search, which is many r²SCAN relaxations and elastic bands, in our DFT code, 2 runs (107 atoms): 1,683 to 6,702 s each on 16 vCPUs (AMD EPYC, Intel Xeon).", "r²SCAN single point, at the higher cutoff and on the finer mesh, in our DFT code, 4 runs (107 atoms): 599 to 783 s each on 16 vCPUs (AMD EPYC).", "r²SCAN relaxation and single point of a cell without the pair, in our DFT code, 3 runs (107 to 108 atoms): 389 to 991 s each on 16 vCPUs (AMD EPYC)."]}